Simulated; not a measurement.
{"formula": "Ni21Pt2B6", "space_group": "Fm-3m", "property": "relaxed structure and formation energy", "method": {"name": "r²SCAN", "program": "dft", "known_error": "On magnetic metals in our tests, it missed measured formation enthalpies by 0.08 eV per atom and volumes by 2% on average. Its competing phases and elements may have used any of our builds. Put on one zero, their energies agreed within 0.13 meV per atom in nine of ten, but about one magnetic run in fifty ended in another state."}, "notes": ["A learned potential took the relaxation's first steps, and DFT finished it. No distortion of lower symmetry was looked for, except any that an order of spins or orbitals brings, so the crystal may be unstable against one.", "The values with spin–orbit coupling rest on a further run, with no atom moved and the spins started along c. All the others leave it out.", "The hull is built from a list of measured and predicted phases of these elements, in the same method. Most of those were relaxed by a learned potential and then loosely by DFT, which in a few left the potential's cell as it was.", "In our tests the cohesive energies of 22 transition metals missed by 0.4 eV per atom on average, and a compound carries its elements' errors in proportion.", "The states at the Fermi level are averaged over about 0.1 eV.", "A label such as Ni1 counts that element's sites, in the structure's order.", "The formation energy is relative to ferromagnetic fcc Ni, fcc Pt and α-rhombohedral B.", "Our list of phases has no other structure of this formula, so none was compared.", "r²SCAN can give a metal moments that are too large, or that the real one lacks, and can choose the wrong order."], "values": {"formation_energy_eV_per_atom": -0.193, "energy_above_hull_meV_per_atom": 27, "cohesive_energy_eV_per_atom": 5.23, "band_gap_eV": 0.0, "states_at_fermi_level_per_eV_per_atom": 0.88, "unenhanced_sommerfeld_coefficient_mJ_per_K2_per_mol_of_atoms": 2.08, "density_g_per_cm3": 9.89, "volume_Å3_per_atom": 9.77, "magnetic_order": "ferromagnetic", "kind_of_order_is_decided_in_this_method": true, "net_moment_μB_per_formula_unit": 3.07, "formation_energy_with_spin_orbit_eV_per_atom": -0.194, "band_gap_with_spin_orbit_eV": 0.0, "states_at_fermi_level_with_spin_orbit_per_eV_per_atom": 0.88, "dimensions_of_bonding": 3, "is_polar": false, "nearest_neighbours_Å": {"Ni–B": 2.06, "Ni–Ni": 2.39, "Ni–Pt": 2.43}, "neighbours": {"Ni1": "12 Ni at 2.49 Å", "Ni2": "3 B at 2.06 Å, 9 Ni (3 at 2.41 and 6 at 2.61 Å) and 1 Pt at 2.43 Å", "Ni3": "2 B at 2.07 Å (153° apart), 10 Ni (1 at 2.39, 5 at 2.49 and 4 at 2.61 Å) and 2 Pt at 2.87 Å", "Pt": "16 Ni (4 at 2.43 and 12 at 2.87 Å)", "B": "8 Ni (4 at 2.06 and 4 at 2.07 Å) [BNi₈ square antiprism]"}, "lowest_mixture_of_other_formulas": [{"formula": "Ni3B", "space_group": "Pnma", "share_of_atoms": 0.828, "formation_energy_eV_per_atom": -0.241, "structure_is_from": "the Materials Project"}, {"formula": "NiPt", "space_group": "P4/mmm", "share_of_atoms": 0.103, "formation_energy_eV_per_atom": -0.132, "structure_is_from": "the Materials Project"}, {"formula": "Ni3Pt", "space_group": "Pm-3m", "share_of_atoms": 0.069, "formation_energy_eV_per_atom": -0.09, "structure_is_from": "the Materials Project"}], "energy_above_that_mixture_meV_per_atom": 27}, "structure": {"cell": {"a": 10.427}, "sites": [["Ni", "4a", 0, 0, 0], ["Ni", "32f", 0.3843, 0.3843, 0.3843], ["Ni", "48h", 0, 0.169, 0.169], ["Pt", "8c", 0.25, 0.25, 0.25], ["B", "24e", 0.2732, 0, 0]], "relaxed_in": "r²SCAN", "before_relaxation": {"source": "a calculated one from the Alexandria database", "space_group": "Fm-3m", "cell": {"a": 10.536}, "sites": [["Ni", "4a", 0, 0, 0], ["Ni", "32f", 0.3846, 0.3846, 0.3846], ["Ni", "48h", 0, 0.169, 0.169], ["Pt", "8c", 0.25, 0.25, 0.25], ["B", "24e", 0.2724, 0, 0]]}}, "run_times": {"relaxation_and_ground_state": ["The learned potential PET-OMat, first guess at the structure, which DFT may not use (29 atoms): 8 s on 4 vCPUs (AMD EPYC).", "r²SCAN single point, 2 runs (29 atoms): 12 s (3×3×3 k-mesh, spin-polarised) and 28 s (6×6×6 k-mesh, light settings) on 4 vCPUs.", "r²SCAN single point, 9 runs (spin-polarised): from 7 s (29 atoms, 6×6×6 k-mesh, light settings) to 5.4 min (116 atoms, 128 k-points) on 16 vCPUs, summing to 15 min.", "r²SCAN relaxation, 3 runs (spin-polarised): from 24 s (29 atoms, 5×5×5 k-mesh, 5 steps) to 4.1 min (116 atoms, 49 k-points, 4 steps) on 16 vCPUs (Intel Xeon), summing to 5.4 min.", "r²SCAN single point with band energies (29 atoms, 8×8×8 k-mesh, bands at 47 k-points, spin-polarised): 42 s on 16 vCPUs (Intel Xeon).", "r²SCAN single point with density of states (29 atoms, 4×4×4 k-mesh, 8×8×8 k-mesh for the density of states, spin-polarised): 28 s on 16 vCPUs (Intel Xeon).", "r²SCAN+SOC single point with density of states (29 atoms, 4×4×4 k-mesh, 8×8×8 k-mesh for the density of states): 2.0 min on 16 vCPUs (Intel Xeon).", "Together these used 6.3 vCPU-hours."]}}